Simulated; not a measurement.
{"formula": "Sr3AlSb3", "space_group": "Cmce", "property": "point defect", "of": {"defect": "O on Sb's site", "site": ["Sb", "8f", 0, 0.2125, 0.3929]}, "method": {"name": "r²SCAN+rVV10 supercell at one k-point, searched from several starting structures in PBEsol, corrected for its size, and set against HSE06's band edges", "program": "VASP 6.6.1, with our DFT code for the band edges and the permittivity, and pydefect 0.10.1 for the correction", "known_error": "Twenty donors' levels were 0.15 eV from measured ones on average, but the seven deeper than 0.1 eV were 0.4 off and the worst 1.4; formation energies were 0.5 eV off for Schottky and Frenkel pairs, nearly all in halides, and a like calculation of neutral oxygen vacancies was 0.8 eV off."}, "notes": ["O₂ is taken as no richer than at 1000 K and 1 bar, and all else is at 0 K.", "Only the nearest neighbours are listed, so longer bonds may be left out.", "The remaining notes are on the crystal's structure and ground state.", "Without spin–orbit coupling, a narrow gap in r²SCAN+rVV10 of a compound of Sb, Te, Hg or Tl can be too wide as well as too narrow.", "With spin–orbit coupling a gap in r²SCAN+rVV10 is usually too narrow, so it needn't be nearer the real one than the gap without."], "caution": "The crystal's structure or ground state is in some doubt; see the notes after the results.", "structure": {"cell": {"a": 20.421, "b": 6.906, "c": 13.524}, "sites": [["Sr", "8f", 0, 0.1888, 0.1466], ["Sr", "16g", 0.1758, 0.1968, 0.8703], ["Al", "8d", 0.4138, 0, 0], ["Sb", "8f", 0, 0.2125, 0.3929], ["Sb", "16g", 0.1605, 0.2115, 0.6223]], "relaxed_in": "r²SCAN+rVV10", "starting_structure": "a calculated one from the Materials Project"}, "values": {"host_band_gap_eV": 1.02, "stable_charges": [1, -1], "transition_levels": [{"charges": "+1/-1", "above_valence_band_eV": 0.74, "below_conduction_band_eV": 0.28}], "formation_energy_with_fermi_level_at_valence_band_top_eV": {"+1": 1.4, "-1": 2.88}, "formation_energy_with_fermi_level_in_mid_gap_eV": 1.91, "growth_for_these_energies": {"favours_the_defect": "most", "chemical_potentials_from_elements_at_0_K_eV": {"O": -5.62, "Sb": -1.0}, "in_equilibrium_with": ["elemental Al", "solid Sr₁₁AlSb₉ (structure by analogy)", "solid Al₂O₃ from the Materials Project"]}}, "ground_state": {"method": "r²SCAN+rVV10", "program": "our DFT code", "energy_above_hull_meV_per_atom": 0, "magnetic_order": "none"}, "notes_on_the_results": {"notes": ["Charges from +1 to −1 were calculated, in a supercell of 56 atoms whose images lie 10.8 Å apart. There, at one k-point, VASP relaxed nine defect structures with PBEsol, and then, with r²SCAN+rVV10, the best at each charge that the defect held. A relaxation stops, often at its first step in the second functional, once it is predicted to gain under 4 meV more in the first or 8 meV in the second, and that gain is counted. One that runs out of steps may have up to 50 meV left. The size correction (after Kumagai and Oba) uses a static permittivity of 15.0 to 16.7 by axis. Of two sites it is on the one that is lowest at a charge of +1, by 0.57 eV in PBEsol. Its other charges were started only there, and on another site its levels may differ.", "Aligned by the mean electrostatic potential, HSE06's valence-band top lies 0.18 eV below r²SCAN+rVV10's, and its conduction-band bottom 0.07 eV above r²SCAN+rVV10's, whose gap is 0.77 eV with the supercell's settings. These values leave out spin–orbit coupling, which narrows the ground state's gap by 0.18 eV. Unless it is said below, a deep level stays put while those edges move, so its depth changes by that edge's shift.", "The level (+1/−1) takes more than one electron at once (negative U), and there the charge 0 lies 0.26 eV higher by a hydrogen-like estimate.", "At a charge of +1, it has 2 Al at 1.81 Å and 2 Sr at 2.61 to 3.78 Å, where Sb had 2 Al at 2.71 Å and 6 Sr at 3.33 to 3.66 Å, and lies 1.2 Å off the site. At a charge of −1, it has 1 Al at 1.79 Å and 3 Sr at 2.43 to 2.53 Å, where Sb had 2 Al at 2.71 Å and 6 Sr at 3.33 to 3.66 Å, and lies 1.4 Å off the site, and one Al atom has moved 1.3 Å towards the defect's site.", "The remaining notes are on the crystal's structure and ground state.", "The ground state's band edges weren't searched for again with spin–orbit coupling, so its gap with that may be too wide."]}, "run_times": {"this_property": ["Our DFT code, r²SCAN single point (28 atoms, 12 k-points): 20 s on 4 vCPUs (Intel Xeon).", "Our DFT code, r²SCAN single point (28 atoms, 48 k-points): 72 s on 16 vCPUs (Intel Xeon).", "Our DFT code, r²SCAN single point with band energies, 3 runs (28 atoms): from 20 s (45 k-points, bands at 4 k-points) to 64 s (45 k-points, bands at 49 k-points) on 16 vCPUs (Intel Xeon), summing to 1.9 min.", "Our DFT code, HSE06 single point (28 atoms, 6 k-points): 78 s on 32 vCPUs (Intel Xeon).", "Our DFT code, r²SCAN DFPT Γ-point phonons, permittivity and Born charges with their ground state (28 atoms, 45 k-points, 128-point k-mesh for the field's response in a reduced basis): 33 min on 32 vCPUs (Intel Xeon).", "pydefect, finite-size charge corrections, 12 runs: 2 to 4 s each on 4 vCPUs (AMD EPYC), summing to 30 s.", "Its runs, timed or not, include those on the perfect crystal, and any on an element, but not those behind its hull of competing phases."]}}